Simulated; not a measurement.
{"formula": "Fe4Al3", "space_group": "I4/mmm", "property": "magnetic moments under pressure", "method": {"name": "r²SCAN, from cells of slightly less and more volume with the shape and atoms relaxed, at 0 K", "program": "dft", "known_error": "In our tests of r²SCAN on three strongly magnetic metals, the net moment's fall with pressure was within 12% of the measured one in two of them, but three times too small in YFe₂, and in 29 crystals whose d ln m/d ln V was 1 or more, another meta-GGA found no magnetic order in half, and typically differed by a factor of two in the rest."}, "notes": ["The remaining notes are on the crystal's structure and ground state.", "r²SCAN puts the magnetic metals Cr, Fe and Co too low in energy beside many of their compounds, so one that has been made can seem unstable, most of all where that element is among its competing phases.", "r²SCAN can give a metal moments that are too large, or that the real one lacks, and can choose the wrong order."], "values": {"log_moment_slope_with_log_volume": 0.65, "hydrostatic_bulk_modulus_GPa": 140}, "structure": {"cell": {"a": 3.05, "c": 19.151}, "sites": [["Fe", "4e", 0, 0, 0.1385], ["Fe", "4e", 0, 0, 0.4268], ["Al", "2a", 0, 0, 0], ["Al", "4e", 0, 0, 0.2931]], "relaxed_in": "r²SCAN", "starting_structure": "a calculated one from the Alexandria database"}, "ground_state": {"method": "r²SCAN", "program": "dft", "energy_above_hull_meV_per_atom": 38, "magnetic_order": "antiferromagnetic"}, "notes_on_the_results": {"notes": ["With 2% less and more volume (steps of 0.02 in ln V), and the shape and atoms relaxed, in the same magnetic order, the pressure changes by +2.92 and −2.67 GPa, which is a bulk modulus of 140 GPa. Each 1% of volume changes a by 0.34% and c by 0.32%.", "The integral of the spin density's size, which is 1.61 μB per atom, changes by −1.30% when squeezed and by +1.30% when stretched, so d ln m/d ln V is 0.65."]}, "run_times": {"this_property": ["r²SCAN relaxation in a fixed cell, 5 runs (14 atoms, 512 k-points, spin-polarised): from 8 s (1 step) to 19 s (4 steps) on 16 vCPUs (AMD EPYC), summing to 66 s."]}}